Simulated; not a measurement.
{"formula": "EuIn2As2", "space_group": "P6_3/mmc", "property": "sound speeds, the Debye temperature, and rough estimates of the thermal conductivity", "method": {"name": "Christoffel's equation for sound, starting from the crystal as relaxed in r²SCAN", "program": "dft", "run_in": "r²SCAN", "by_quantity": ["Debye temperature, longitudinal speed of sound, transverse speed of sound: r²SCAN, from the elastic constants"], "in_general": "The elastic constants, from strained cells in the ground state's own method, give the speeds and the Debye temperature. Cahill's model gives the conductivity of a glass, and Slack's formula a rough one for the crystal, with no scattering calculated and the anharmonicity guessed from Poisson's ratio. In our test on 51 measured crystals, with r²SCAN's elastic constants, Slack's was typically off by a factor of 2.6, either way. The ground state's own program gives the stresses. Our own scripts fit the elastic constants to them, and apply the published formulas."}, "caution": "Some of these results are doubtful; see the notes after them.", "values": {"longitudinal_sound_speed_of_a_polycrystal_in_km/s": 3.84, "shear_sound_speed_of_a_polycrystal_in_km/s": 2.24, "Debye_mean_of_the_sound_speeds_in_km/s": 2.48, "highest_sound_speed_in_any_direction_in_km/s": 3.91, "lowest_sound_speed_in_any_direction_in_km/s": 2.2, "acoustic_impedance_of_a_polycrystal_in_MRayl": 24.4, "Debye_temperature_from_the_elastic_constants_in_K": 244, "least_lattice_thermal_conductivity_at_300_K_by_Cahill's_model_in_W/(m_K)": 0.48, "lattice_thermal_conductivity_at_300_K_by_Slack's_formula_in_W/(m_K)": null}, "structure": {"cell": {"a": 4.238, "c": 17.89}, "sites": [["Eu", "2a", 0, 0, 0], ["In", "4f", "1/3", "2/3", 0.1718], ["As", "4f", "1/3", "2/3", 0.6057]], "relaxed_in": "r²SCAN", "starting_structure": "a measured one from the Crystallography Open Database"}, "notes_on_the_results": {"notes": ["Sound, from the elastic constants by the DFT code's r²SCAN: in a polycrystal 3.84 km/s lengthwise and 2.24 in shear, from a bulk modulus of 51.3 GPa, a shear modulus of 31.8 GPa and a density of 6.34 g/cm³. Its acoustic impedance is 24.4 MRayl.", "The three waves' speeds in km/s are 3.91, 2.31 and 2.20 along a; 3.73, 2.20 and 2.20 along c. Over all directions they range from 2.20 to 3.91.", "Debye temperature: 244 K, from a mean speed of 2.48 km/s, which is over the single crystal's directions and weights the slowest waves most.", "Cahill's model gives 0.48 W/(m K) at 300 K for the conductivity that its lattice would have as a glass, which is roughly the least that it could have.", "In r²SCAN it is a metal, whose electrons carry and scatter heat, so Slack's estimate is left out.", "A strain moves atoms by up to 0.07 Å, so a constant may depend on the strain's size."]}, "run_times": {"this_calculation": ["r²SCAN relaxation in a fixed cell for the elastic constants, 5 runs (10 atoms, 1,024 k-points, spin-polarised): from 71 s (3 steps) to 7.4 min (4 steps) on 16 vCPUs (AMD EPYC), summing to 19 min.", "r²SCAN single point for the elastic constants (10 atoms, 1,024 k-points, spin-polarised): 83 s on 16 vCPUs (Intel Xeon).", "Together these used 5.4 vCPU-hours."]}}